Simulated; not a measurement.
{"formula": "Sr2NiRuZn6", "space_group": "R-3m", "property": "relaxed structure and formation energy", "method": {"name": "r²SCAN", "program": "dft", "known_error": "On alloys and other crystals with few anions or none in our tests, it missed measured formation enthalpies by 0.05 eV per atom and volumes by 1.5% on average. Its competing phases and elements may have used any of our builds. Put on one zero, their energies agreed within 0.13 meV per atom in nine of ten, but about one magnetic run in fifty ended in another state."}, "notes": ["A learned potential took the relaxation's first steps, and DFT finished it. No distortion of lower symmetry was looked for, except any that an order of spins or orbitals brings, so the crystal may be unstable against one.", "The hull is built from a list of measured and predicted phases of these elements, in the same method. Most of those were relaxed by a learned potential and then loosely by DFT, which in a few left the potential's cell as it was.", "In our tests the cohesive energies of 22 transition metals missed by 0.4 eV per atom on average, and a compound carries its elements' errors in proportion.", "The states at the Fermi level are averaged over about 0.1 eV.", "Our list of phases has no other structure of this formula, so none was compared."], "structure": {"cell": {"a": 6.397, "c": 17.089}, "sites": [["Sr", "6c", 0, 0, 0.2097], ["Ni", "3a", 0, 0, 0], ["Ru", "3b", 0, 0, 0.5], ["Zn", "18h", 0.1442, 0.8558, 0.6088]], "relaxed_in": "r²SCAN", "before_relaxation": {"source": "a calculated one from the Alexandria database", "space_group": "R-3m", "cell": {"a": 6.459, "c": 17.476}, "sites": [["Sr", "6c", 0, 0, 0.2097], ["Ni", "3a", 0, 0, 0], ["Ru", "3b", 0, 0, 0.5], ["Zn", "18h", 0.1449, 0.8551, 0.6075]]}}, "values": {"formation_energy_eV_per_atom": -0.228, "energy_above_hull_meV_per_atom": 4, "cohesive_energy_eV_per_atom": 2.56, "band_gap_eV": 0.0, "states_at_fermi_level_per_eV_per_atom": 0.39, "unenhanced_sommerfeld_coefficient_mJ_per_K2_per_mol_of_atoms": 0.91, "density_g_per_cm3": 5.98, "volume_Å3_per_atom": 20.19, "magnetic_order": "none", "dimensions_of_bonding": 3, "is_polar": false, "nearest_neighbours_Å": {"Ni–Zn": 2.32, "Ru–Zn": 2.45, "Sr–Zn": 3.33}, "neighbours": {"Sr": "12 Zn (3 at 3.33, 6 at 3.40 and 3 at 3.49 Å), 1 Ni at 3.58 Å, 3 Ru at 3.77 Å and 3 Sr at 3.98 Å", "Ni": "6 Zn at 2.32 Å", "Ru": "6 Zn at 2.45 Å", "Zn": "1 Ni at 2.32 Å, 1 Ru at 2.45 Å (Ni–Zn–Ru 156°), 4 Zn (2 at 2.77 and 2 at 2.88 Å) and 4 Sr (1 at 3.33, 2 at 3.40 and 1 at 3.49 Å)"}, "lowest_mixture_of_other_formulas": [{"formula": "SrZn5", "space_group": "Pnma", "share_of_atoms": 0.3, "formation_energy_eV_per_atom": -0.26, "structure_is_from": "the Materials Project"}, {"formula": "SrZn2", "space_group": "Imma", "share_of_atoms": 0.3, "formation_energy_eV_per_atom": -0.246, "structure_is_from": "the Materials Project"}, {"formula": "SrNi2Zn3", "space_group": "Cmcm", "share_of_atoms": 0.3, "formation_energy_eV_per_atom": -0.267, "structure_is_from": "OQMD"}, {"formula": "Ru", "share_of_atoms": 0.1}], "energy_above_that_mixture_meV_per_atom": 4}, "notes_on_the_results": {"notes": ["The formation energy is relative to fcc Sr (ferromagnetic in r²SCAN, unlike the real metal; the moments lower that metal by about 8 meV per Sr atom), ferromagnetic fcc Ni, hcp Ru and hcp Zn.", "No lower state came from starting with parallel spins."]}, "run_times": {"relaxation_and_ground_state": ["The learned potential PET-OMat, first guess at the structure, which DFT may not use (10 atoms): 9 s on 4 vCPUs (AMD EPYC).", "r²SCAN single point, 5 runs (10 atoms): from 9 s (196 k-points, light settings) to 18 s (196 k-points, spin-polarised, light settings) on 4 vCPUs (AMD EPYC), summing to 73 s.", "r²SCAN relaxation (10 atoms, 6×6×6 k-mesh, 5 steps): 9 s on 16 vCPUs (AMD EPYC).", "r²SCAN single point with band energies (10 atoms, 6×6×6 k-mesh, bands at 162 k-points): 14 s on 16 vCPUs (AMD EPYC).", "Together these used 12 vCPU-minutes."]}}